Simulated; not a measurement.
{"formula": "Ti2NbO6", "space_group": "P-31m", "property": "relaxed structure and formation energy", "method": {"name": "r²SCAN+U (U = 1.4 eV on Ti)", "program": "dft", "known_error": "On oxides and halides with a U in our tests, it missed measured formation enthalpies by 0.03 eV per atom and volumes by 1% on average. Its competing phases and elements may have used one too. Put on one zero, their energies agreed within 0.13 meV per atom in nine of ten, but about one magnetic run in fifty ended in another state."}, "notes": ["A learned potential took the relaxation's first steps, and DFT finished it. No distortion of lower symmetry was looked for, except any that an order of spins or orbitals brings, so the crystal may be unstable against one.", "The hull is built from a list of measured and predicted phases of these elements, in the same method. Most of those were relaxed by a learned potential and then loosely by DFT, which in a few left the potential's cell as it was.", "The energies of the metals with a U, and of O₂, F₂ and Cl₂, each have a shift that is fitted to measured formation enthalpies.", "The formation energy is relative to Ti's fitted energy, bcc Nb and O₂'s fitted energy.", "Our list of phases has no other structure of this formula, so none was compared.", "Its gap is called direct or indirect in the zone of the magnetic cell, which is twice as large as the crystal's primitive cell and folds its bands.", "In our tests on six oxides and oxyhalides of Ti or V with one d electron, the gap in r²SCAN with a U was 0.1 to 0.7 eV too narrow in three, but about 0.8 too wide in the three whose measured gaps are only 0.1 to 0.2 eV.", "r²SCAN+U can choose the wrong magnetic order, or give one to a crystal that really has none.", "A U can give moments to a compound with one d electron that really has none, as it does the metal SrVO₃, and VO₂, whose ions really pair."], "caution": "Some of these results are doubtful; see the notes after them.", "values": {"formation_energy_eV_per_atom": -3.123, "energy_above_hull_meV_per_atom": 50, "band_gap_eV": 0.53, "gap_is_direct": false, "least_direct_gap_eV": 0.57, "density_g_per_cm3": 4.9, "volume_Å3_per_atom": 10.71, "magnetic_order": "antiferromagnetic", "kind_of_order_is_decided_in_this_method": false, "net_moment_μB_per_formula_unit": 0.0, "dimensions_of_bonding": 3, "is_polar": false, "nearest_neighbours_Å": {"Nb–O": 2.0, "Ti–O": 2.0}, "neighbours": {"Ti": "6 O at 2.00 Å [TiO₆ octahedron, angles 86 to 93°]", "Nb": "6 O at 2.00 Å [NbO₆ octahedron]", "O": "2 Ti at 2.00 Å and 1 Nb at 2.00 Å"}, "shortest_distances_of_other_pairs_Å": {"Ti–Ti": 2.88, "Ti–Nb": 3.65}, "lowest_mixture_of_other_formulas": [{"formula": "TiNbO4", "space_group": "C2/m", "share_of_atoms": 0.667, "formation_energy_eV_per_atom": -3.109, "structure_is_from": "Alexandria"}, {"formula": "TiO2", "space_group": "I4_1/amd", "share_of_atoms": 0.333, "formation_energy_eV_per_atom": -3.301, "structure_is_from": "the Materials Project"}], "energy_above_that_mixture_meV_per_atom": 50}, "structure": {"cell": {"a": 4.991, "c": 4.469}, "sites": [["Ti", "2c", "1/3", "2/3", 0], ["Nb", "1b", 0, 0, 0.5], ["O", "6k", 0.3286, 0, 0.243]], "relaxed_in": "r²SCAN+U (U = 1.4 eV on Ti)", "before_relaxation": {"source": "a calculated one from the Alexandria database", "space_group": "P-31m", "cell": {"a": 5.037, "c": 4.507}, "sites": [["Ti", "2c", "1/3", "2/3", 0], ["Nb", "1b", 0, 0, 0.5], ["O", "6k", 0.3327, 0, 0.2386]]}}, "notes_on_the_results": {"notes": ["The TiO₂ in the mixture lies 8 meV per atom below its usual form, which is in space group P4_2/mnm (COD 9001681).", "The magnetic order is undecided, since the states that were compared may fill their orbitals differently.", "In its magnetic order, a distortion strains the crystal by up to 1.3% and shifts atoms by up to 0.06 Å, which is averaged out in the structure that is given. Before that averaging, Ti has 6 O (2 at 1.97, 2 at 1.98 and 2 at 2.04 Å).", "Occupations of the d shells' natural orbitals, out of 1 for each spin, with U = 1.4 eV on Ti: Ti, majority 0.55, 0.28, 0.25, 0.14 × 2 and minority 0.26, 0.25, 0.13 × 2, 0.11."]}, "run_times": {"relaxation_and_ground_state": ["The learned potential PET-MAD, first guess at the structure, which DFT may not use (9 atoms): 10 s on 4 vCPUs (AMD EPYC).", "r²SCAN+U single point, 9 runs (9 atoms): from 6 s (5×5×5 k-mesh, spin-polarised) to 26 s (384 k-points, spin-polarised, light settings) on 4 vCPUs (AMD EPYC), summing to 2.5 min.", "r²SCAN+U single point, 8 runs (spin-polarised): from 11 s (18 atoms, 196 k-points, light settings) to 58 s (36 atoms, 96 k-points, light settings) on 16 vCPUs (AMD EPYC), summing to 3.2 min.", "r²SCAN+U search for the lowest filling of the orbitals (9 atoms, 36 k-points, spin-polarised, light settings): 1.7 min on 4 vCPUs (AMD EPYC).", "r²SCAN+U relaxation, 4 runs (spin-polarised): from 20 s (9 atoms, 576 k-points, 6 steps) to 62 s (18 atoms, 180 k-points, 9 steps) on 16 vCPUs (AMD EPYC), summing to 2.6 min.", "r²SCAN+U single point (18 atoms, 196 k-points, spin-polarised, light settings): 17 s on 16 vCPUs (AMD EPYC).", "r²SCAN+U single point with band energies, 3 runs (18 atoms, 245 k-points, spin-polarised): from 27 s (bands at 17 k-points) to 53 s (bands at 194 k-points) on 16 vCPUs (AMD EPYC), summing to 1.8 min.", "Together these used 2.4 vCPU-hours."]}}